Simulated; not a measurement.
{"material": "Pm-3m FeRh(110) on Im-3 IrP₃(110)", "family": "metals on semiconductors and insulators", "design": {"substrate": "IrP3", "film": "FeRh", "fit": 1}, "method": "One abrupt interface between two stoichiometric slabs in vacuum, at 0 K, with the film strained to the substrate. Indices are on the axes of each space group's standard setting. Each crystal was relaxed beforehand in r²SCAN+rVV10 in VASP. The learned potential PET-MAD ranked its faces and endings, and with D3 chose the arrangement, and but for magnetic metals and some other magnets set the film's thinning and inner displacements and each slab's far face, which DFT holds as they are. r²SCAN+rVV10 in our DFT code (PAW, 480 eV, dipole correction) relaxed up to 6 Å on each side of the interface, and the same atoms of each slab alone, for up to three pairs of endings. The values are those of the pair with the highest work of separation less the cost of its two cuts, which is the potential's less what the bare slabs gain in DFT. Band edges are those of the unstrained bulk crystals in HSE06, plus any spin–orbit shift from r²SCAN in VASP, lined up by the atoms' potentials in each slab's middle, and followed to the interface along any field there.", "check_against_measurements": {"summary": "The barriers were compared with published measurements on 249 pairs, whatever face was measured and with a pair's two barriers related by its measured gap, and were 0.45 eV off for electrons and 0.53 for holes (root mean square), with the largest misses on wide gaps. Their differences between two substrates under one metal beat predicting none, though for electrons only narrowly without the gaps of over 5 eV, but those between two metals on one substrate didn't: they were 0.44 eV off against 0.38, though 70% of those measured at 0.2 eV or more had the right sign. The works were compared with those of 62 pairs, mostly from liquid drops on ceramics or glass and then raised by 28% (the median by which the solid metals' calculated surface energies exceed their liquids' measured surface tensions), and were 0.76 J/m² too high on average, most of all on nitrides, SiC and diamond, and their differences were worse than predicting none (1.04 against 0.54 J/m²). The dipole is unchecked. Where two metals' barriers were calculated to differ by 0.65 eV or more, the measured difference was typically a third of that, so a ranking of metals is the calculation's, and may not hold in real contacts. The 25 electron barriers that were calculated at 0.6 eV or less, with 1.5 eV or more for holes, were 0.5 eV too low on average. About a fifth of the library was added after this comparison: most of its magnets, ordered alloys and semimetals, every crystal of over 24 atoms, and those with Pr, Nd or a noble gas. Eleven electron barriers with those metals, seven of them Cr's, were then 0.77 eV off, or 0.43 without Cr on BN, which was 2.2 eV too low. Three more were stopped unfinished.", "properties": {"electron barrier": {"bar": "missed, with an error in a change of substrate of 0.63 eV, against a bar of 0.40 and 1.31 for predicting no change", "least_change_taken_as_resolved": "0.65 eV"}, "hole barrier": {"bar": "missed, with an error in a change of substrate of 0.80 eV, against a bar of 0.40 and 1.71 for predicting no change", "least_change_taken_as_resolved": "0.8 eV"}}, "failed": {"a barrier's change between two metals on one substrate": "an error of 0.44 eV, against a bar of 0.40 and 0.38 for predicting no change", "work of separation": "an error in a change of 1.04 J/m², against a bar of 0.45 and 0.54 for predicting no change"}}, "known_limit": "Against measurements of liquid metals on crystals with a gap, this method's works of separation did worse than predicting no change. They are those of ideal, clean faces, and can be many times the measured ones, above all on diamond, SiC and nitrides.", "warnings": ["r²SCAN often makes a magnetic metal's moments too large, as it may FeRh's.", "Nothing tests how far the two crystals would react in time, or whether this interface could be grown. Other faces, endings or oxygen contents can give very different values."], "caution": "Some of these results are doubtful; see the notes after them.", "substrate": {"formula": "IrP3", "space_group": "Im-3", "lattice_lengths_A": [8.019, 8.019, 8.019], "face": "(110)", "cells_in_the_ending": 1, "outer_planes_before_relaxing": "Ir, P₂ at 0.8 Å, P at 1.2 Å, P₂ at 2.0 Å (the cut goes through a plane of Ir₂, and leaves it partly filled, with Ir)", "on_the_relaxed_bare_face": "each element's outermost atom lies at a depth of 0.0 Å for Ir and 0.5 Å for P", "hse06_gap_eV": 0.7, "r2scan_rvv10_gap_without_spin_orbit_coupling_eV": 0.28, "spin_orbit_coupling_included": true, "bare_ionisation_energy_eV": 4.07, "bare_electron_affinity_eV": 3.37}, "film": {"formula": "FeRh", "space_group": "Pm-3m", "lattice_lengths_A": [2.984, 2.984, 2.984], "face": "(110)", "cells_in_the_ending": 1, "outer_planes_before_relaxing": "FeRh, FeRh at 2.1 Å", "on_the_relaxed_bare_face": "each element's outermost atom lies at a depth of 0.0 Å for Fe and 0.3 Å for Rh", "note": "The lattice lengths are the unstrained crystal's, and the bare levels the strained film's.", "bare_work_function_eV": 5.01}, "fit": "4 cells of FeRh(110) on 1 of IrP₃(110), with [1-1-2] along [1-1-1], in 45.5 Å² and 112 atoms; the film is strained by −5.0% and −5.0% in the plane and +5.5% along its normal", "values": {"electron_barrier_eV": 1.06, "hole_barrier_eV": -0.36, "work_of_separation_J_per_m2": 2.97, "shortest_distance_across_A": 2.27, "interface_dipole_eV": 0.58}, "standard_errors": {"electron_barrier_eV": 0.36, "hole_barrier_eV": 0.36, "interface_dipole_eV": 0.36}, "definitions": {"electron_barrier_eV": "The substrate's conduction edge less the Fermi level.", "hole_barrier_eV": "The Fermi level less the substrate's valence edge.", "work_of_separation_J_per_m2": "The energy to part the interface into two relaxed slabs, with the film still strained.", "shortest_distance_across_A": "The shortest distance between an atom of the substrate and one of the film.", "interface_dipole_eV": "How far joining raises the film's levels against the substrate's, from where a common vacuum level puts them.", "standard_errors": "Rough allowances for tied endings, a field in a slab, charge in r²SCAN's bands or a semimetal's gap on the k-mesh. They aren't statistical, and leave out the method's own error."}, "search": ["the learned potential PET-MAD, with D3's dispersion, relaxed 32 placings, and has a work of separation of 2.67 J/m² for this one", "IrP₃ ends, before relaxing and in one cell of its face, in Ir, P₂ at 0.8 Å, P at 1.2 Å, P₂ at 2.0 Å (the cut goes through a plane of Ir₂, and leaves it partly filled, with Ir)", "FeRh ends, before relaxing and in one cell of its face, in FeRh, FeRh at 2.1 Å", "the potential has no spin, and was given V in place of Fe", "in the search, magnetic FeRh kept its bulk's structure throughout"], "other_endings": [], "bonding": "shortest distance across 2.27 Å (Fe–P, the film's atom first); contacts within 1.17 times their covalent radii and 0.7 Å of both atoms' shortest: Fe–P 11.0 per nm² at 2.27–2.44 Å, Rh–P 11.0 per nm² at 2.33–2.75 Å, Fe–Ir 4.4 per nm² at 2.34–2.62 Å, Rh–Ir 4.4 per nm² at 2.78–2.93 Å", "magnetism": ["bulk FeRh is ferromagnetic, with 3.4 µB on Fe and 1.1 µB on Rh and 4.4 µB for each formula unit, which came lowest from 4 collinear starts in VASP's r²SCAN before it was relaxed, by 55 meV for each magnetic atom; longer and non-collinear orders weren't tried, and the real crystal's may differ", "in our DFT code's spheres, which differ from VASP's, its magnetic atoms nearest the interface have 2.4 µB on Fe, against 3.4 µB on Fe at the bare face; inside the slab they have 3.3 µB on Fe", "with spins started as in the bulk, the joined cell has 100.3 µB, and its parts 103.0"], "moments_of_the_structures_atoms_bohr_magnetons": [-0.0, -0.0, -0.0, 0.0, 0.0, -0.0, 0.0, 0.0, -0.0, 0.0, 0.0, 0.0, 0.0, -0.0, -0.0, -0.0, -0.0, -0.0, -0.0, -0.0, -0.0, -0.0, 0.0, -0.0, -0.0, 0.0, 0.0, -0.0, 0.0, -0.0, 0.0, -0.0, -0.0, -0.0, -0.0, 0.0, -0.0, -0.0, 0.0, -0.0, -0.0, -0.0, -0.0, -0.0, -0.0, -0.0, -0.0, -0.01, -0.0, -0.0, -0.0, -0.0, 0.0, -0.01, -0.01, -0.01, -0.02, -0.02, -0.03, -0.02, -0.03, -0.06, -0.02, 0.13, 3.37, 0.96, 3.35, 1.07, 3.34, 1.06, 3.36, 1.06, 3.31, 1.03, 2.36, 0.46, 3.37, 0.96, 3.35, 1.07, 3.34, 1.07, 3.34, 1.06, 3.34, 1.0, 2.99, 0.83, 3.37, 0.96, 3.35, 1.07, 3.34, 1.07, 3.34, 1.06, 3.34, 1.04, 3.21, 0.73, 3.37, 0.96, 3.35, 1.07, 3.34, 1.06, 3.34, 1.06, 3.33, 0.94, 3.08, 0.92], "structure": {"cell_A": [[6.945, 0.0, 0.0], [-2.315, 6.548, 0.0], [0.0, 0.0, 48.0]], "symbols": "Ir P P P P P P Ir Ir P P P P P P Ir Ir P P P P P P Ir Ir P P P P P P Ir Ir P P P P P P Ir Ir P P P P P P Ir Ir P P P P P P Ir Ir P P P P P P Ir Fe Rh Fe Rh Fe Rh Fe Rh Fe Rh Fe Rh Fe Rh Fe Rh Fe Rh Fe Rh Fe Rh Fe Rh Fe Rh Fe Rh Fe Rh Fe Rh Fe Rh Fe Rh Fe Rh Fe Rh Fe Rh Fe Rh Fe Rh Fe Rh", "substrate_atoms": 64, "positions_from_the_learned_potential_A": [[3.53, 0.06, 6.51], [2.43, 1.9, 7.05], [4.02, 3.4, 7.12], [0.11, 4.9, 7.44], [4.7, 0.25, 8.32], [5.78, 2.18, 8.32], [-1.26, 5.83, 8.98], [3.53, 4.89, 9.07], [1.16, 1.66, 9.03], [1.38, 3.98, 9.11], [4.55, 3.04, 9.98], [3.26, 1.21, 9.93], [0.05, 4.88, 10.67], [0.03, 1.42, 11.1], [3.32, 6.04, 11.1], [-1.16, 3.27, 11.91], [3.47, -0.0, 11.91], [4.6, 5.14, 12.7], [1.32, 0.5, 12.7], [4.6, 1.66, 13.13], [0.03, 3.52, 13.92], [1.32, 5.34, 13.92], [3.31, 2.57, 14.71], [1.16, 1.64, 14.75], [3.47, 4.91, 14.75], [5.95, 0.7, 14.78], [-0.03, 6.3, 15.57], [-1.32, 4.48, 15.57], [4.66, 1.62, 16.36], [2.35, 4.68, 16.79], [1.0, 2.78, 16.79], [3.47, -0.0, 17.58], [-1.16, 3.27, 17.58], [2.28, 1.86, 18.37], [3.63, 3.77, 18.37], [-0.03, 4.93, 18.8], [4.66, 0.25, 19.59], [5.95, 2.07, 19.59], [-1.32, 5.84, 20.38], [3.47, 4.91, 20.42], [1.16, 1.64, 20.42], [1.32, 3.98, 20.45], [4.6, 3.02, 21.24], [3.31, 1.2, 21.24], [0.03, 4.89, 22.03], [0.03, 1.41, 22.46], [3.31, 6.05, 22.46], [-1.15, 3.27, 23.24], [3.48, 0.0, 23.26], [4.59, 5.13, 24.04], [1.32, 0.5, 24.06], [4.61, 1.66, 24.46], [0.09, 3.53, 25.2], [1.34, 5.37, 25.28], [3.28, 2.59, 25.97], [1.18, 1.64, 26.09], [3.5, 4.9, 26.09], [5.93, 0.69, 26.17], [0.06, 6.31, 26.94], [-1.24, 4.53, 26.74], [4.45, 1.53, 27.62], [2.54, 4.56, 28.26], [1.23, 2.75, 28.21], [-1.08, 3.1, 28.47], [3.71, 2.28, 41.49], [1.4, 1.46, 41.49], [2.56, 0.64, 39.27], [2.56, 3.1, 39.27], [3.71, 2.28, 37.04], [1.4, 1.46, 37.04], [2.56, 0.64, 34.81], [2.56, 3.1, 34.81], [3.71, 2.28, 32.59], [1.4, 1.46, 32.59], [2.56, 0.64, 30.36], [2.56, 3.1, 30.36], [6.03, 0.64, 41.49], [1.4, 6.37, 41.49], [2.56, 5.55, 39.27], [4.87, 1.46, 39.27], [6.03, 0.64, 37.04], [1.4, 6.37, 37.04], [2.56, 5.55, 34.81], [4.87, 1.46, 34.81], [6.03, 0.64, 32.59], [1.4, 6.37, 32.59], [2.56, 5.55, 30.36], [4.87, 1.46, 30.36], [1.4, 3.92, 41.49], [-0.92, 3.1, 41.49], [0.24, 2.28, 39.27], [0.24, 4.74, 39.27], [1.4, 3.92, 37.04], [-0.92, 3.1, 37.04], [0.24, 2.28, 34.81], [0.24, 4.74, 34.81], [1.4, 3.92, 32.59], [-0.92, 3.1, 32.59], [0.24, 2.28, 30.36], [0.24, 4.74, 30.36], [-0.92, 5.55, 41.49], [3.71, 4.74, 41.49], [4.87, 3.92, 39.27], [-2.07, 6.37, 39.27], [-0.92, 5.55, 37.04], [3.71, 4.74, 37.04], [4.87, 3.92, 34.81], [-2.07, 6.37, 34.81], [-0.92, 5.55, 32.59], [3.71, 4.74, 32.59], [4.87, 3.92, 30.36], [-2.07, 6.37, 30.36]], "relaxed_positions_A": [[3.53, 0.06, 6.51], [2.43, 1.9, 7.05], [4.02, 3.4, 7.12], [0.11, 4.9, 7.44], [4.7, 0.25, 8.32], [5.78, 2.18, 8.32], [-1.26, 5.83, 8.98], [3.53, 4.89, 9.07], [1.16, 1.66, 9.03], [1.38, 3.98, 9.11], [4.55, 3.04, 9.98], [3.26, 1.21, 9.93], [0.05, 4.88, 10.67], [0.03, 1.42, 11.1], [3.32, 6.04, 11.1], [-1.16, 3.27, 11.91], [3.47, 0.0, 11.91], [4.6, 5.14, 12.7], [1.32, 0.5, 12.7], [4.6, 1.66, 13.13], [0.03, 3.52, 13.92], [1.32, 5.34, 13.92], [3.31, 2.57, 14.71], [1.16, 1.64, 14.75], [3.47, 4.91, 14.75], [5.95, 0.7, 14.78], [-0.03, 6.3, 15.57], [-1.32, 4.48, 15.57], [4.66, 1.62, 16.36], [2.35, 4.68, 16.79], [1.0, 2.78, 16.79], [3.47, 0.0, 17.58], [-1.16, 3.27, 17.58], [2.28, 1.86, 18.37], [3.63, 3.77, 18.37], [-0.03, 4.93, 18.8], [4.66, 0.25, 19.59], [5.95, 2.07, 19.59], [-1.32, 5.84, 20.38], [3.47, 4.91, 20.42], [1.16, 1.64, 20.42], [1.32, 3.98, 20.45], [4.6, 3.02, 21.24], [3.31, 1.2, 21.24], [0.03, 4.89, 22.03], [0.03, 1.41, 22.46], [3.31, 6.05, 22.46], [-1.15, 3.27, 23.24], [3.47, 0.0, 23.26], [4.6, 5.14, 24.04], [1.31, 0.5, 24.07], [4.6, 1.66, 24.48], [0.06, 3.52, 25.22], [1.36, 5.34, 25.26], [3.28, 2.58, 26.02], [1.14, 1.64, 26.1], [3.51, 4.91, 26.09], [5.88, 0.7, 26.17], [-0.03, 6.25, 26.91], [-1.25, 4.41, 26.86], [4.42, 1.52, 27.73], [2.46, 4.82, 28.21], [1.5, 2.84, 28.25], [-0.75, 2.77, 28.41], [4.37, 1.75, 41.25], [2.05, 0.93, 41.25], [3.21, 0.11, 39.03], [3.21, 2.57, 39.03], [4.37, 1.75, 36.8], [2.05, 0.93, 36.8], [3.21, 0.11, 34.59], [3.21, 2.56, 34.6], [4.34, 1.74, 32.3], [2.07, 0.93, 32.41], [3.33, -0.09, 28.93], [3.1, 2.29, 29.85], [6.68, 0.11, 41.25], [2.05, 5.84, 41.25], [3.21, 5.02, 39.03], [5.53, 0.93, 39.03], [6.68, 0.11, 36.8], [2.05, 5.84, 36.8], [3.18, 5.04, 34.64], [5.53, 0.93, 34.58], [6.68, 0.1, 32.33], [2.05, 5.82, 32.44], [3.36, 4.93, 30.3], [5.39, 0.82, 30.21], [2.05, 3.39, 41.25], [-0.26, 2.57, 41.25], [0.9, 1.75, 39.03], [0.9, 4.21, 39.03], [2.05, 3.39, 36.8], [-0.26, 2.57, 36.8], [0.91, 1.73, 34.59], [0.89, 4.19, 34.59], [2.1, 3.35, 32.31], [-0.27, 2.57, 32.47], [0.75, 1.72, 30.28], [0.92, 4.27, 30.28], [-0.26, 5.02, 41.25], [4.37, 4.21, 41.25], [5.53, 3.39, 39.03], [-1.42, 5.84, 39.03], [-0.26, 5.02, 36.8], [4.37, 4.21, 36.8], [5.53, 3.37, 34.66], [-1.42, 5.84, 34.62], [-0.27, 5.04, 32.38], [4.36, 4.21, 32.6], [5.3, 3.44, 30.46], [-1.23, 5.9, 30.23]], "largest_force_eV_per_A": 0.09}, "notes_on_the_results": {"warnings": ["Alone, the slab of IrP₃ has states deep in its gap, as a face that isn't fully reconstructed does. Its bare levels, the dipole and the work may therefore be far from a real surface's, and so may the line-up where the crystals hardly bond.", "The Fermi level has reached r²SCAN's own valence band, whose carriers hold it back, so the barriers are less sure. The edges are read just behind the relaxed atoms.", "A negative barrier's size isn't reliable, since the edges were corrected after the charge had settled, and the k-mesh misses the band's extremum. It means that there is little or no barrier, and that the other is about the gap.", "Real FeRh is ferromagnetic only above about 370 K, and an antiferromagnet below that (Barton et al., Sci. Rep. 7, 44397).", "The joined cell has rearranged, moving an atom of Fe in FeRh by 1.2 Å, and another search could end elsewhere.", "Relaxation hadn't settled in the joined cell (0.09 eV/Å)."]}, "run_times": ["structure search with the learned potential PET-MAD and D3 (112 atoms): 162 s on 16 vCPUs (Intel Xeon).", "r²SCAN+rVV10 potentials and edges of a bulk crystal in our DFT code (16 atoms): 5 s on 16 vCPUs (AMD EPYC).", "HSE06 band edges of a bulk crystal in our DFT code (16 atoms): 12 s on 16 vCPUs (AMD EPYC).", "r²SCAN+rVV10 relaxation of a slab in our DFT code, 3 runs (112 atoms): 2,901 to 3,667 s each on 60 vCPUs (AMD EPYC, Intel Xeon).", "r²SCAN+rVV10 single point of a slab in our DFT code (112 atoms): 862 s on 60 vCPUs (Intel Xeon).", "r²SCAN+rVV10 relaxation of a slab in our DFT code, 2 runs (48 to 64 atoms): 172 to 547 s each on 16 vCPUs (Intel Xeon).", "r²SCAN+rVV10 single point of a slab in our DFT code, 2 runs (48 to 64 atoms): 62 to 231 s each on 16 vCPUs (AMD EPYC)."]}